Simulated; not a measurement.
{"formula": "Ti5Cr", "space_group": "Cmmm", "property": "orbital make-up of the electronic states", "method": {"name": "r²SCAN, with Löwdin's projections of the states", "program": "our DFT code", "known_error": "In our tests on 61 crystals, our DFT code and VASP agreed within 0.05 eV on a centre and 1 point on a share nine times in ten, but another choice of orbitals often changes a share by 10 to 60% of itself, and typically moves a centre by 0.1 eV, or by 0.3 for an early metal's d and 0.7 for a metal's p."}, "notes": ["Our DFT code projects the states on free atoms' orbitals, made orthogonal by Löwdin's method, and our own script averages over energy, so counts and shares are approximate.", "A shell's centre is the mean energy of the middle 80% of its filled states, over all its element's atoms, and its marks are the means around their 10% and 90% points. Its count includes its share of the bonds, so a formally empty shell has one too.", "Energies are from the Fermi level, and states are counted down to −17 eV. A shell may have gaps between its marks, so its centre is a mean and needn't be a level. Weight in a distant band can pull a mark far out, and the centre too.", "Densities of states are of both spins, and are converged to about 5%, except beside narrow peaks and in dips. Those at the Fermi level are averaged over about 0.1 eV, so beside a steep edge they take in its tail.", "The rest of the states lies in shells that aren't named, such as most elements' outer s, or in no orbital, as between the atoms. Most metals' empty p shells aren't projected on, so their neighbours' counts and shares take in part of that weight.", "The remaining notes are on the crystal's structure and ground state.", "r²SCAN puts the magnetic metals Cr, Fe and Co too low in energy beside many of their compounds, so one that has been made can seem unstable, most of all where that element is among its competing phases.", "r²SCAN can give a metal moments that are too large, or that the real one lacks, and can choose the wrong order."], "values": {"filled_shells": {"Ti 3d": {"electrons_per_atom": 2.9, "centre_eV": -1.11, "lower_mark_eV": -2.5, "upper_mark_eV": -0.3}, "Cr 3d": {"electrons_per_atom": 5.0, "centre_eV": -2.21, "lower_mark_eV": -2.9, "upper_mark_eV": -1.0}}, "states_at_the_fermi_level_per_eV_per_atom": 0.84, "mean_states_per_eV_per_atom_in_ranges_from_the_fermi_level": {"−1.5 to 0 eV": 1.33, "−0.3 to 0 eV": 1.2, "0 to 0.3 eV": 0.77, "0 to 1.5 eV": 1.23}, "shares_at_the_fermi_level_percent": {"Ti 3d": 69, "Cr 3d": 5, "the rest": 26}, "states_at_the_fermi_level_per_eV_per_atom_of_its_element": {"Ti 3d": 0.7, "Cr 3d": 0.23}}, "structure": {"cell": {"a": 4.59, "b": 13.758, "c": 3.234}, "sites": [["Ti", "2a", 0, 0, 0], ["Ti", "4i", 0, 0.3367, 0], ["Ti", "4j", 0, 0.1655, 0.5], ["Cr", "2c", 0.5, 0, 0.5]], "relaxed_in": "r²SCAN", "starting_structure": "a calculated one from the Alexandria database"}, "ground_state": {"method": "r²SCAN", "program": "our DFT code", "energy_above_hull_meV_per_atom": 56, "magnetic_order": "antiferromagnetic"}, "notes_on_the_results": {"notes": ["Within 1.5 eV of the Fermi level the density of states, per eV and atom and averaged over about 0.1 eV, is highest (2.31) at −0.55 eV. It stays above half of that from −0.97 to −0.12 eV. Within 1.5 eV of the Fermi level it is lowest (0.74) at +0.10 eV."]}, "run_times": {"this_property": ["Our DFT code, r²SCAN single point with density of states (12 atoms, 8×8×8 k-mesh, 15×15×15 k-mesh for the density of states, spin-polarised): 69 s on 16 vCPUs (AMD EPYC)."]}}